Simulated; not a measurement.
{"formula": "Ti2CoPt2CuZn2", "space_group": "P-4m2", "property": "magnetocrystalline anisotropy and orbital moments", "method": {"name": "r²SCAN with spin–orbit coupling, in the projected form, by second variation, summed by tetrahedra", "program": "dft", "known_error": "On 20 ferromagnetic metals in our tests, given their measured structures and orders, it had the measured easy direction for 16 and the anisotropy constant within a factor of two for 10, but another order can reverse its sign. r²SCAN has no unique form for spins that can tilt. On 60 random magnets with small cells, in the DFT code but with smearing, older PAW data and coarser k-meshes, the spin–orbit part in its multicollinear form, which we trust less, differed from the projected form's by a median of 21%, and had the other sign for 6. In the projected form, second variation came within 10% of self-consistent runs for 56 of the 58 of those that had both."}, "notes": ["In the calculated order, spins are opposed in all of the Co–Co pairs at 4.28 Å and in none at 6.05 Å. The real crystal's pattern can be another.", "With so heavy an element, second variation can be a third off a self-consistent result.", "The anisotropy is for 0 K, and includes the dipolar energy. We haven't tested the orbital moments against measurements.", "An element's sites are numbered as they come in the structure.", "The remaining notes are on the crystal's structure and ground state.", "r²SCAN can give a metal moments that are too large, or that the real one lacks, and can choose the wrong order."], "values": {"anisotropy_constant_MJ_per_m3": -0.34, "anisotropy_energy_meV_per_magnetic_atom": -0.24, "easy_plane_at_right_angles_to": "c", "direction_is_clear_of_the_k_point_error": true, "orbital_moments_μB": {"spins along c": {"Co": 0.043, "Pt2": 0.008}, "spins along a": {"Co": 0.043, "Pt2": 0.018}}}, "structure": {"cell": {"a": 4.277, "c": 6.096}, "sites": [["Ti", "2g", 0, 0.5, 0.2447], ["Co", "1a", 0, 0, 0], ["Pt", "1b", 0.5, 0.5, 0], ["Pt", "1d", 0, 0, 0.5], ["Cu", "1c", 0.5, 0.5, 0.5], ["Zn", "2g", 0, 0.5, 0.7498]], "relaxed_in": "r²SCAN", "starting_structure": "a calculated one from the Open Quantum Materials Database"}, "ground_state": {"method": "r²SCAN", "program": "dft", "energy_above_hull_meV_per_atom": 0, "magnetic_order": "antiferromagnetic"}, "notes_on_the_results": {"notes": ["Spin–orbit coupling is added to the collinear state by second variation. In r²SCAN the spin moments within atomic spheres are Co ±1.67, Pt2 ±0.06 μB.", "The spins lie in the plane at right angles to c. Along c they cost 0.239 meV per magnetic atom more, so K = −0.344 MJ/m³, to within about 0.063 from the k-points and how they are summed.", "In meV per magnetic atom, the energy along a less that along c is made of −0.243 from spin–orbit coupling in second variation with smearing, −0.001 from removing the smearing and +0.004 from the dipolar fields between the atoms (without a sample's shape). Half the change in each element's spin–orbit energy is Ti +0.051, Co +0.043, Pt −0.309, Cu −0.013, Zn −0.015. That splits what two elements cause together equally between them, and would add up to the first part if second order were exact.", "Orbital moments are means over a site's atoms, projected on orthogonalised (Löwdin) atomic orbitals, in second variation, and positive where parallel to the atom's spin.", "The dipolar part is summed over the spin density of the run without spin–orbit coupling. It leaves out each atom's field on itself, taking an atom to be all the points that lie nearest to it.", "In its projected form, r²SCAN sees the spin density only along the direction that is being tested, so a tilt of the spins away from that direction has no exchange field.", "The finest k-mesh has 1,728 points. The directions' energies are summed on it by tetrahedra, which have no smearing but converge more slowly with the k-mesh. The density, the spin and orbital moments and the elements' shares have a Gaussian smearing of 0.1 eV. The PAW data and the cutoff, of 627 eV, are the defaults of the DFT code."]}, "run_times": {"this_property": ["r²SCAN single point (16 atoms, 216 k-points, spin-polarised): 41 s on 8 vCPUs (Intel Xeon).", "NumPy and SciPy, dipolar sum over the spin density: 7 s on 8 vCPUs (Intel Xeon).", "r²SCAN single point with force-theorem magnetic anisotropy, continued from the converged state (16 atoms, 216 k-points, 1,728-point k-mesh for the non-self-consistent bands, spin-polarised): 8.4 min on 8 vCPUs (Intel Xeon).", "Together these used 73 vCPU-minutes."]}}